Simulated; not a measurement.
{"formula": "CsAtCl6", "space_group": "R-3m", "property": "relaxed structure and formation energy", "method": {"name": "r²SCAN+rVV10", "program": "our DFT code", "known_error": "On compounds with a large volume per atom in our tests, it missed measured formation enthalpies by 0.06 eV per atom and volumes by 1.7% on average."}, "notes": ["A learned potential took the relaxation's first steps, and DFT finished it. No distortion of lower symmetry was looked for, except any that an order of spins or orbitals brings, so the crystal may be unstable against one.", "The values with spin–orbit coupling rest on a further run, with no atom moved. All the others leave it out. In our tests on six compounds, our DFT code and VASP differed by 0.01 eV per atom on average in the coupling's effect on the formation energy.", "The hull is built from a list of measured and predicted phases of these elements, in the same method. Most of those were relaxed by a learned potential and then loosely by DFT, which in a few left the potential's cell as it was.", "The formation energy is relative to bcc Cs, solid At₂ (a calculated form, as the solid has never been made) and Cl₂ molecules.", "Our list of phases has no other structure of this formula, so none was compared.", "Nearly all the compounds of At from which the hull is built are copies of like elements' compounds, so a missing competing phase is likelier than usual.", "Spin–orbit coupling, left out unless a result names it, is strong in At. In our r²SCAN tests it raised four astatides' formation energies by 0.2 eV per At atom, lowered KAtF₄'s by as much, and narrowed the astatides' gaps by up to 0.9 eV.", "Astatine has no stable isotope, so this crystal is radioactive.", "The gap of a halide in r²SCAN+rVV10 is typically 25 to 35% too narrow, by our tests.", "With spin–orbit coupling a gap in r²SCAN+rVV10 is usually too narrow, so it needn't be nearer the real one than the gap without."], "values": {"formation_energy_eV_per_atom": -1.014, "energy_above_hull_meV_per_atom": 0, "band_gap_eV": 2.86, "gap_is_direct": false, "least_direct_gap_eV": 3.03, "density_g_per_cm3": 3.62, "volume_Å3_per_atom": 31.87, "magnetic_order": "none", "formation_energy_with_spin_orbit_eV_per_atom": -0.956, "band_gap_with_spin_orbit_eV": 1.53, "least_direct_gap_with_spin_orbit_eV": 1.63, "dimensions_of_bonding": 3, "is_polar": false, "nearest_neighbours_Å": {"At–Cl": 2.55, "Cs–Cl": 3.62}, "neighbours": {"Cs": "12 Cl (6 at 3.62 and 6 at 3.67 Å)", "At": "6 Cl at 2.55 Å", "Cl": "1 At at 2.55 Å and 2 Cs at 3.62 and 3.67 Å"}, "lowest_mixture_of_other_formulas": [{"formula": "CsAtCl4", "space_group": "C2/c", "share_of_atoms": 0.75, "formation_energy_eV_per_atom": -1.203, "structure_is_by_analogy": true}, {"formula": "Cl2", "space_group": "Cmce", "share_of_atoms": 0.25, "formation_energy_eV_per_atom": -0.207, "structure_is_from": "the Materials Project"}], "energy_above_that_mixture_meV_per_atom": -59}, "structure": {"cell": {"a": 9.91, "c": 8.994}, "sites": [["Cs", "3a", 0, 0, 0], ["At", "3b", 0, 0, 0.5], ["Cl", "18h", 0.1194, 0.8806, 0.6679]], "relaxed_in": "r²SCAN+rVV10", "before_relaxation": {"source": "a guess, made by putting other elements into another crystal's structure, with its cell estimated from like compounds, by learned potentials and a fit to DFT's volumes", "space_group": "R-3m", "cell": {"a": 10.111, "c": 8.941}, "sites": [["Cs", "3a", 0, 0, 0], ["At", "3b", 0, 0, 0.5], ["Cl", "18h", 0.1186, 0.8814, 0.67]]}}, "notes_on_the_results": {"notes": ["The relaxed crystal is itself among the listed phases, one built by analogy with a form of CsICl₆.", "No moments survive from a start with parallel spins.", "The band gap is indirect, from Γ to the zone-boundary point k = (0.5, 0, 0.5). The least direct gap lies at a point near k = (0.01, 0.04, 0.78). Here k is in the reciprocal axes of the conventional cell."]}, "run_times": {"relaxation_and_ground_state": ["The learned potential PET-MAD, first guess at the structure, which DFT may not use (8 atoms): 19 s on 4 vCPUs (Intel Xeon).", "Our DFT code, r²SCAN+rVV10 single point, 3 runs (8 atoms): from 6 s (3×3×3 k-mesh) to 37 s (54 k-points, spin-polarised) on 4 vCPUs, summing to 62 s.", "Our DFT code, r²SCAN+rVV10 relaxation (8 atoms, 54 k-points, 11 steps): 1.8 min on 4 vCPUs (Intel Xeon).", "Our DFT code, r²SCAN+rVV10 single point with band energies, 4 runs (8 atoms, 54 k-points): from 7 s (bands at 26 k-points) to 9 s (bands at 50 k-points) on 4 vCPUs (AMD EPYC), summing to 32 s.", "Our DFT code, r²SCAN+rVV10+SOC single point with band energies, 2 runs (8 atoms, 3×3×3 k-mesh): 22 s (bands at 10 k-points) and 49 s (with a search for the band edges over many further k-points) on 16 vCPUs.", "Together these used 34 vCPU-minutes."]}}